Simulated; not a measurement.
{"formula": "BaPtAuSb2", "space_group": "P2_1/m", "property": "plasma frequency and Fermi velocity", "method": {"name": "r²SCAN+rVV10", "program": "The DFT code and BoltzTraP2 26.3.1", "known_error": "In our tests on 28 metals, its plasma frequencies missed the measured ones by 13% in the median and were mostly too high, most of all in the magnets Fe and FeSn, at 1.7 and 2.6 times the measured."}, "notes": ["BoltzTraP2 interpolated the bands from 4550 irreducible k-points. The sums over the Fermi surface are at 300 K, without spin–orbit coupling. The plasma frequency is Drude's, unscreened. All electrons are taken to have one mean free path λ, which isn't calculated. Correlations that make electrons heavier are left out."], "values": {"plasma_frequency_eV": 3.97, "rms_fermi_velocity_1e5_m_per_s": 6.86, "resistivity_times_mean_free_path_1e-16_ohm_m2": 22.9, "lowest_plasma_frequency_eV": 2.86, "highest_plasma_frequency_eV": 4.56, "resistivity_times_mean_free_path_along_best_axis_1e-16_ohm_m2": 17.7, "resistivity_times_mean_free_path_along_worst_axis_1e-16_ohm_m2": 41.1}, "structure": {"cell": {"a": 4.83, "b": 4.82, "c": 10.712, "beta": 90.67}, "sites": [["Ba", "2e", 0.2448, 0.25, 0.2477], ["Pt", "2e", 0.2518, 0.25, 0.614], ["Au", "2e", 0.7778, 0.25, 0.0001], ["Sb", "2e", 0.2728, 0.25, 0.8622], ["Sb", "2e", 0.7493, 0.25, 0.5001]], "relaxed_in": "r²SCAN+rVV10", "starting_structure": "a calculated one, made by putting other elements into a structure from the Materials Project or the Crystallography Open Database and relaxing it with the learned potential PET-OMat"}, "ground_state": {"method": "r²SCAN+rVV10", "program": "dft", "energy_above_hull_meV_per_atom": 4, "magnetic_order": "none"}, "notes_on_the_results": {"notes": ["The plasma frequency is 4.56 eV along b, 4.28 along a and 2.86 along c, with a root mean square of 3.97. On their own k-mesh, these sums have 0.32 states per eV and atom at the Fermi level.", "The resistivity times λ is 17.7 × 10⁻¹⁶ Ω m² along b, 19.9 along a and 41.1 along c, with a harmonic mean of 22.9."]}, "run_times": {"this_property": ["r²SCAN+rVV10 single point with band energies, 13 runs (10 atoms, 196 k-points): from 16 s (bands at 88 k-points) to 44 s (bands at 1,138 k-points) on 16 vCPUs (AMD EPYC), summing to 6.9 min.", "BoltzTraP2, band interpolation and Boltzmann transport, 4 runs (10 atoms, 4 bands): from 3 s (88 irreducible k-points) to 16 s (1,700 irreducible k-points) on 4 vCPUs (AMD EPYC), summing to 27 s.", "BoltzTraP2, band interpolation and Boltzmann transport (10 atoms, 4 bands, 4,550 irreducible k-points): 43 s on 32 vCPUs (AMD EPYC).", "Together these used 2.3 vCPU-hours."]}}